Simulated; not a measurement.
{"formula": "Ni(O2)2F2", "space_group": "Pca2_1", "property": "lattice thermal conductivity", "of": {"temperature_K": 300}, "method": {"name": "the phonons' Boltzmann equation with three-phonon, four-phonon and isotope scattering but none by spins, and wave-like tunnelling between branches, on forces from r²SCAN+rVV10", "program": "The DFT code, phono3py 4.13 and FourPhonon 1.3, with our own scripts for the force constants", "known_error": "In our tests near 300 K, some in PBEsol, crystals that were too anharmonic for this method or had imaginary modes came out at 0.3 to 4 times the measured value."}, "notes": ["The crystal is taken as perfectly ordered, and any mixing of its elements on one kind of site, as in a solid solution, would usually lower the conductivity, and greatly if their masses differ widely.", "The forces are those of the antiferromagnetic state that was calculated, at 0 K. Heat that the spins carry is left out, and so is their scattering of phonons. That scattering would lower the lattice's part, above all where the spins are disordered. In our test at 300 K, MnF₂, MnO and MnTe, and NiO and Fe₂O₃ with a U, came out at 0.7 to 1.4 times their measured conductivities, but Cr₂O₃ at 3.4 times.", "An element's sites are numbered in the order in which the structure lists them.", "Wavevectors q are in the reciprocal axes of the conventional cell.", "The remaining notes are on the crystal's structure and ground state.", "Without a U, the gap in r²SCAN+rVV10 of a compound with moments on an open d shell can be several times too narrow.", "r²SCAN+rVV10 can choose the wrong magnetic order, or give one to a crystal that really has none."], "caution": "Some of these results are doubtful; see the notes after them.", "values": {"conductivity_W_per_m_K": null}, "structure": {"cell": {"a": 14.265, "b": 4.8, "c": 5.22}, "sites": [["Ni", "4a", 0.205, 0.3173, 0], ["O", "4a", 0.0512, 0.4846, 0.3078], ["O", "4a", 0.1098, 0.5766, 0.1616], ["O", "4a", 0.095, 1.0738, 0.8875], ["O", "4a", 0.081, 1.0071, 0.6669], ["F", "4a", 0.207, 0.0994, 0.3037], ["F", "4a", 0.1981, 0.5219, 0.6872]], "relaxed_in": "r²SCAN+rVV10", "starting_structure": "a calculated one from the Alexandria database"}, "ground_state": {"method": "r²SCAN+rVV10", "program": "dft", "energy_above_hull_meV_per_atom": 130, "magnetic_order": "antiferromagnetic"}, "notes_on_the_results": {"notes": ["The conductivity isn't settled, since at 300 K the calculated widths of its phonons are on average 81.4% of their frequencies, counting none as over 100%, and we trust this perturbation theory only up to 8%. Without four-phonon scattering, whose calculated rates are unsure once they are so high, the mean width would be 14.2%. The fitted force constants give no imaginary phonon.", "Much of the heat would pass by tunnelling between modes, which this method overestimates in a crystal of weakly bound layers, chains or molecules. The solution itself came to 1.07 W/(m K), as a mean over directions. That and the figures below may be far off, and count as no values. In our tests, crystals that were too anharmonic mostly came out at 0.4 to 0.9 times their measured conductivities, but CuI at 4 times. The force constants were fitted to the forces in 36 randomly displaced supercells, with Born charges found by perturbation theory with PBEsol+U, on the crystal as relaxed in that, with a U of 6.2 eV on Ni.", "By direction, the solution came to 0.94 W/(m K) along a, 0.44 along b and 1.84 along c. The lowest isn't settled, since much of it is tunnelling between modes, which this method overestimates across weakly bound layers or chains. The middle principal value, 0.94, may be too high, since 99% of it is tunnelling between modes, which this method overestimates across weakly bound chains or molecules.", "The heat capacity is 2.62 MJ/(m³ K). In displacements as large as classical thermal motion's, the cubic forces are 18% of the harmonic ones. The strongest bonds set that figure, which says little of a loosely held atom. Over all the modes, most of which carry little heat, the phonons' widths are on average 81.4% of their frequencies, and would be 14.2% without four-phonon scattering. Four-phonon collisions make 47% of the scattering of those that carry the heat.", "Half of the heat is carried by phonons below 468 cm⁻¹, and nine tenths below 517, in a spectrum that reaches 1520 and whose widest gap runs from 533 to 1494. Half is carried by free paths of over 0.45 nm, in modes that hold 1.3% of the heat capacity. Half is carried by phonons that are faster than 1.2 km/s, and half by those that live longer than 0.45 ps. These medians follow whichever modes still carry the heat, so more scattering can raise them.", "By frequency, 23% of the heat is carried below 400 cm⁻¹, and from there, in steps of 100 cm⁻¹, the shares are 46 and 31%. By branch, counted from the lowest at each wavevector, the first 6 carry 0, 0, 0, 0, 0 and 0%, and the other 78 together 99%.", "These are the 8 modes with the largest shares of the heat on this mesh of 189 wavevectors, each with its number of equivalent wavevectors, its frequency, speed and lifetime, and their joint share: branch 73 at q = (1/3, 1/9, 1/7), ×8, 496 cm⁻¹, 2.3 km/s, 0.46 ps, 4.0%; branch 76 at q = (1/3, 0, 1/7), ×4, 519 cm⁻¹, 2.7 km/s, 0.62 ps, 3.5%; branch 72 at q = (1/3, 1/9, 1/7), ×8, 469 cm⁻¹, 1.5 km/s, 0.79 ps, 3.0%; branch 73 at q = (1/3, 0, 1/7), ×4, 503 cm⁻¹, 2.2 km/s, 0.58 ps, 2.4%; branch 71 at q = (1/3, 1/9, 0), ×4, 468 cm⁻¹, 2.1 km/s, 0.56 ps, 2.2%; branch 76 at q = (1/3, 1/9, 1/7), ×8, 517 cm⁻¹, 1.8 km/s, 0.35 ps, 1.8%; branch 73 at q = (1/3, 1/9, 2/7), ×8, 511 cm⁻¹, 1.5 km/s, 0.45 ps, 1.7%; branch 72 at q = (0, 1/9, 1/7), ×4, 471 cm⁻¹, 1.5 km/s, 0.81 ps, 1.5%. The modes nearest Γ also stand for the longer waves that the mesh misses, so their shares, and those of the lowest frequencies, depend on the mesh. The four-phonon rates are sampled at random, so the lifetime and share of a mode that is scattered mostly that way can be far off.", "It would be 15% higher without four-phonon scattering, the same with one isotope of each element, and the same by relaxation times, which treat every collision as resisting the flow. Tunnelling between modes gives 98% of it, or 1.1 W/(m K), which is left out of the shares of the heat above. In grains of 100 nm, whose walls scatter every phonon, it is 1.07 W/(m K), or 100% as much. That includes 1.1 W/(m K) of tunnelling, which was calculated again with the walls' scattering added to the modes' widths. Of the heat in those grains, tunnelling aside, half is carried below 468 cm⁻¹ and nine tenths below 517, and the lowest three branches carry 1%. Tunnelling isn't calculated again for the mean values without four-phonon scattering and with one isotope of each element, but is held at 1.1 W/(m K).", "By the fitted force constants, the lowest optical mode at Γ is 28 cm⁻¹, with 80% of its kinetic energy on O (31% on O1 and 27% on O3) and 12% on F; and the lowest mode of the waves that double the cell, at q = (1/2, 0, 0), is 13 cm⁻¹, moving the atoms mostly along b, with 43% of its kinetic energy on O (12% on O1 and 12% on O2), 34% on Ni and 23% on F (12% on F2 and 11% on F1). Under 40 cm⁻¹ the fit can be off by tens of cm⁻¹, and can hide a weak instability. A mode can be low because its atoms are heavy, so these shares needn't show which atom is held most loosely.", "At 300 K its phonons are strongly damped. Heat then also shifts their frequencies, which is left out, and can change the value by a third or more. The widths and the four-phonon share may be too high, and the conductivity too low, since the crystal has stiff bonds, with phonons up to 1520 cm⁻¹, and where such bonds swing, as in a molecular ion, this method can overstate four-phonon scattering.", "In its harmonic spectrum, by frozen waves, a mode at Γ or on the zone's boundary is too soft, beside the calculation's noise, to be sure of its frequency or that it's real.", "The remaining notes are on the crystal's structure and ground state.", "The crystal's relaxation moved far from the starting structure."]}, "run_times": {"this_property": ["Drawing of randomly displaced supercells: 5 s on 4 vCPUs (AMD EPYC).", "r²SCAN+rVV10 single point, 40 runs (spin-polarised): from 62 s (224 atoms, 2 k-points) to 6.8 min (280 atoms, 2×2×2 k-mesh) on 16 vCPUs (AMD EPYC), summing to 93 min.", "PBEsol+U single point (56 atoms, 16 k-points, spin-polarised): 19 s on 16 vCPUs (AMD EPYC).", "PBEsol+U relaxation, 3 runs (56 atoms, spin-polarised): from 25 s (12 k-points, 2 steps) to 89 s (16 k-points, 15 steps) on 16 vCPUs (AMD EPYC), summing to 2.7 min.", "PBEsol+U single point with band energies, 2 runs (56 atoms, 48 k-points, spin-polarised): 54 s (bands at 4 k-points) and 96 s (bands at 39 k-points) on 16 vCPUs (AMD EPYC).", "PBEsol+U DFPT permittivity and Born charges with their ground state (56 atoms, 16 k-points, further k-points of its own for the field's response, spin-polarised): 2.1 min on 16 vCPUs (AMD EPYC).", "phono3py and FourPhonon, phonon Boltzmann transport with three-phonon scattering and randomly sampled four-phonon processes, after a fit of force constants to given forces (28 atoms, 189 three-phonon q-points): 7.5 min on 16 vCPUs (Intel Xeon).", "Together these used 29 vCPU-hours."]}}